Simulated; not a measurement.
{"property": "adsorption energy", "adsorbate": "O", "adsorbate_name": "oxygen atom", "adsorbate_formula": "O", "surface": "bare bixbyite Y₂O₃(111)", "series": ["Adsorption of single atoms on bare bixbyite Y₂O₃(111), changing the element", "Adsorption of OHx on bare bixbyite Y₂O₃(111), changing the number of H", "Adsorption of O on bare oxides, changing the oxide", "Adsorption of O on bixbyite Y₂O₃(111), changing how the surface is ended"], "definition": "The energy of the slab with one adsorbate, less those of the relaxed clean slab and the free adsorbate, so that a negative one means binding. It has no zero-point, thermal or spin–orbit term.", "method": "Plane-wave PAW DFT, with a dipole correction and Gaussian smearing of 0.01 eV, extrapolated to none. r²SCAN+rVV10 relaxed the slabs at a cutoff of 570 eV with the Γ point. rev-vdW-DF2, RPBE-D3, HSE06-D3 and ωB97M-V are self-consistent single points on those structures, at 510 eV (570 for ωB97M-V). D3 is the dftd3 library's, with zero damping for RPBE and Becke–Johnson damping for HSE06. The free adsorbate is in a box, at Γ. The DFT code's cutoffs are the middle of a smooth edge, and its single points have its search for lower electronic states. The slab's runs have no spin, and that with the adsorbate was tested for a magnetic state.", "slab": "The slab was cut from the bulk crystal, with 3 trilayers, of which the lowest is held. Its back is bare and relaxed. Its cell has 72 O and 48 Y, and one adsorbate on one side, which is 0.52 per nm².", "search": "The learned potential PET-MAD with D3 proposed poses from 64 starts and 8 further moves. DFT took a few steps in 20 trials, starting with 0 or 2 unpaired electrons, and went on to relax 4. The search didn't look for reactions with the surface or for sites beneath it, which may lie lower. Starts were put in contact, so a barrier may lie between the gas and a structure here.", "known_errors": "Against 25 measured energies of small molecules on bare MgO, TiO₂ and ZnO, r²SCAN+rVV10 passed our check. It missed them by 0.12 eV on average (20% of their mean), always binding too strongly, and changes between like cases by 0.08 eV (23%). The other methods' errors in the energies were 9% in rev-vdW-DF2, 17% in RPBE-D3, 24% in HSE06-D3 and 19% in ωB97M-V. None of those adsorbates was a radical or a reactive fragment, so this case counts as unchecked. In 76 adsorptions of molecules on silicon and, less often, its oxide and nitride, mostly weak ones, the mean differences from our values corrected to CCSD(T) were 8% (0.05 eV) for r²SCAN+rVV10, 10% for rev-vdW-DF2, 12% for ωB97M-V, 15% for RPBE-D3 and 17% for HSE06-D3. In 70 random cases, two searches that were at least as thorough as this one differed by over 0.05 eV in five (by up to 1.2 eV, or about 50%), and in a sixth only one of them found a minimum with the molecule whole. So a lower structure is missed in a few per cent or more. In 25 cases, 1.3 to 2 times the area moved the energy by 0.02 eV on average (1%), and 0.19 at most. In 27 cases on nine crystalline faces, a slab half as thick again moved it by 0.01 eV on average (1%) and 0.08 at most, but on rutile TiO₂(110) the thickness moved it by up to 0.3 eV (12%).", "adsorption_energy_eV": {"r²SCAN+rVV10": -2.98, "rev-vdW-DF2": -3.25, "RPBE-D3": -2.77, "HSE06-D3": -2.8, "ωB97M-V": -2.83}, "the_same_from_half_of_O2_eV": {"r²SCAN+rVV10": -0.14, "rev-vdW-DF2": -0.17, "RPBE-D3": 0.12, "HSE06-D3": -0.09, "ωB97M-V": -0.16}, "in_r²SCAN+rVV10": {"geometry": {"about": "A bond here is a distance within 0.4 Å of the sum of two covalent radii, or 0.3 Å with H.", "binding": "It is bonded to 1 O and 2 Y of the surface.", "bonds_to_the_surface": {"adsorbate O to surface Y (which had bonds to 5 O)": {"ang": [2.33, 2.35], "bond_index_ICOBI": [0.38, 0.36]}, "adsorbate O to surface O (which had bonds to 3 Y)": {"ang": [1.5], "bond_index_ICOBI": [0.94]}}, "height_of_its_lowest_O_over_the_outermost_O_ang": 0.32, "largest_move_in_the_slab_but_for_H_ang": {"O": 0.62}, "shortest_distance_to_its_periodic_images_ang": 14.97}, "parts_of_the_energy_eV": {"straining_the_slab": 0.79, "joining_the_two_in_those_shapes": -3.77}, "rVV10's_term_within_the_whole_eV": -0.1, "bader_charges_e": {"net_on_the_adsorbate's_atoms": -0.74, "at_its_closest_bonds_before_and_after": {"surface Y (which had bonds to 5 O)": [2.19, 2.21], "surface O (which had bonds to 3 Y)": [-1.48, -0.82]}}, "shift_of_the_vacuum_level_on_adsorption_eV": 0.07, "moments_muB": {"free_adsorbate": 2.0, "clean_slab": 0.0, "slab_with_the_adsorbate": 0.0, "of_which_on_the_adsorbate_by_hirshfeld": 0.0}, "vibrations": {"about": "Harmonic and unscaled. The slab is fixed but for atoms bonded to the adsorbate (unless 6.5 or more times as heavy as their partner), so some modes are partly the slab's. The zero-point change is with all of it fixed. The adsorbed list has only modes with over 12% of their kinetic energy on the adsorbate. Modes against the surface are rough, and those under 100 cm⁻¹ aren't listed.", "adsorbed_per_cm": [852], "change_of_zero_point_energy_on_adsorption_eV": 0.07}, "other_relaxed_structures": [{"binding": "It is bonded to 1 O and 3 Y of the surface.", "closest_bonds": ["adsorbate O to surface Y (which had bonds to 5 O), 2.27 Å", "adsorbate O to surface Y (which had bonds to 5 O), 2.33 Å"], "energy_from_the_same_zero_eV": -2.96}, {"binding": "It is bonded to 1 O and 4 Y of the surface. Within the slab 2 Y–O bonds opened.", "closest_bonds": ["adsorbate O to surface Y (which had bonds to 5 O), 2.35 Å", "adsorbate O to surface Y (which had bonds to 5 O), 2.37 Å"], "energy_from_the_same_zero_eV": -2.92}], "structure": {"about": "In Å, from the slab's nearest atom, with z along the outward normal.", "cell_ang": [[14.966, 0.0, 0.0], [-7.483, 12.961, 0.0], [0.0, 0.0, 25.0]], "adsorbate": ["O -0.55 -0.22 1.38"], "nearest_atoms_of_the_slab": ["O 0.00 0.00 0.00", "Y -0.52 -2.26 0.28", "Y -2.10 0.95 0.05", "O -2.51 -1.21 -0.60", "Y 1.95 1.13 0.23", "O -1.86 3.03 0.58", "O 1.42 -3.34 0.62", "O -2.08 -3.66 0.74", "O 1.42 3.15 0.77", "O -0.12 -2.35 -1.92"]}}, "orbital_levels_from_the_vacuum_eV": {"about": "A thin slab's edges differ from a thick crystal's, and may be those of either face. An empty level within 1.2 eV of the vacuum is left out.", "r²SCAN+rVV10": {"clean_slab_over_the_whole_zone": {"highest_filled": -5.7, "lowest_empty": -2.19}, "free_adsorbate": {"highest_filled": -7.89, "lowest_empty": -5.43}, "with_the_adsorbate_on_the_mesh": {"highest_filled": -5.78, "lowest_empty": -2.25, "shares_of_those_on_the_adsorbate": [0.0, 0.01]}}, "HSE06": {"clean_slab_over_the_whole_zone": {"highest_filled": -6.37, "lowest_empty": -1.99}, "free_adsorbate": {"highest_filled": -9.06, "lowest_empty": -4.72}, "with_the_adsorbate_on_the_mesh": {"highest_filled": -6.45, "lowest_empty": -2.05, "shares_of_those_on_the_adsorbate": [0.0, 0.01]}}}, "runs_below": "They are those on the slab with its adsorbate, and any that ran out of memory. The references' had like inputs, and are left out with their warnings. The first steps were stopped after six on purpose, which the DFT code can call a failure.", "run_times": ["search for poses with the learned potential PET-MAD-S 1.6.0 and D3 (121 atoms): 501 s on 16 vCPUs (AMD EPYC).", "r²SCAN+rVV10 first steps from several poses in the DFT code, 5 runs (121 atoms): 752 to 968 s each on 8 vCPUs (AMD EPYC).", "r²SCAN+rVV10 relaxation (121 atoms): 108 s on 8 vCPUs (AMD EPYC).", "r²SCAN+rVV10 forces at displaced structures, for vibrations, in the DFT code (121 atoms): 842 s on 8 vCPUs (AMD EPYC).", "r²SCAN+rVV10 single point, 3 runs (121 atoms): 244 to 694 s each on 8 vCPUs (AMD EPYC).", "rev-vdW-DF2 and RPBE single points (121 atoms): 93 s on 8 vCPUs (AMD EPYC).", "HSE06 single point (121 atoms): 20 s on one H200.", "ωB97M-V single point (121 atoms): 29 s on one H200."]}